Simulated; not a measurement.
{"formula": "Sr2BiGaSe5", "space_group": "Cmc2_1", "property": "relaxed structure and formation energy", "method": {"name": "r²SCAN+rVV10", "program": "dft"}, "notes": ["A learned potential took the relaxation's first steps, and DFT finished it. No distortion of lower symmetry was looked for, except any that an order of spins or orbitals brings, so the crystal may be unstable against one.", "The values with spin–orbit coupling rest on a further run, with no atom moved. All the others leave it out. In our tests on four compounds of Pb, formation energies lay 0.12 eV per atom below measured enthalpies on average without the coupling, and 0.03 below with it.", "The hull is built from a list of measured and predicted phases of these elements, in the same method. Most of those were relaxed by a learned potential and then loosely by DFT, which in a few left the potential's cell as it was.", "Without spin–orbit coupling, which lowers free atoms of Tl, Pb, Bi and Po, the cohesive energy is too high.", "A label such as Sr1 counts that element's sites, in the structure's order.", "Our list of phases has no other structure of this formula, so none was compared."], "caution": "Some of these results are doubtful; see the notes after them.", "structure": {"cell": {"a": 4.112, "b": 18.497, "c": 12.893}, "sites": [["Sr", "4a", 0, 0.1138, 0], ["Sr", "4a", 0, 0.1237, 0.3557], ["Bi", "4a", 0, 0.2059, 0.6526], ["Ga", "4a", 0, 0.4455, 0.2597], ["Se", "4a", 0, 0.0331, 0.6555], ["Se", "4a", 0, 0.2874, 0.9982], ["Se", "4a", 0, 0.3199, 0.319], ["Se", "4a", 0, 0.3537, 0.6763], ["Se", "4a", 0, 0.4941, 0.9209]], "relaxed_in": "r²SCAN+rVV10", "before_relaxation": {"source": "a calculated one from the Alexandria database", "space_group": "Cmc2_1", "cell": {"a": 4.159, "b": 18.863, "c": 12.994}, "sites": [["Sr", "4a", 0, 0.1136, 0], ["Sr", "4a", 0, 0.1228, 0.3574], ["Bi", "4a", 0, 0.2079, 0.6519], ["Ga", "4a", 0, 0.4432, 0.2538], ["Se", "4a", 0, 0.038, 0.6472], ["Se", "4a", 0, 0.2853, 0.9964], ["Se", "4a", 0, 0.3192, 0.3166], ["Se", "4a", 0, 0.3552, 0.6766], ["Se", "4a", 0, 0.4957, 0.9154]]}}, "values": {"formation_energy_eV_per_atom": -1.4, "energy_above_hull_meV_per_atom": 1, "cohesive_energy_eV_per_atom": 3.95, "band_gap_eV": 1.3, "gap_is_direct": false, "least_direct_gap_eV": 1.54, "density_g_per_cm3": 5.75, "volume_Å3_per_atom": 27.24, "magnetic_order": "none", "formation_energy_with_spin_orbit_eV_per_atom": -1.367, "band_gap_with_spin_orbit_eV": 1.22, "least_direct_gap_with_spin_orbit_eV": 1.43, "dimensions_of_bonding": 3, "is_polar": true, "nearest_neighbours_Å": {"Ga–Se": 2.36, "Bi–Se": 2.75, "Sr–Se": 3.11}, "neighbours": {"Sr1": "8 Se at 3.12 to 3.38 Å", "Sr2": "8 Se (6 at 3.11 to 3.21 and 2 at 3.66 to 3.88 Å) [1 more Se at 4.21 Å]", "Bi": "6 Se at 2.75 to 3.20 Å [BiSe₆ octahedron, uneven bonds, angles 80 to 94°]", "Ga": "4 Se (1 at 2.36, 1 at 2.45 and 2 at 2.49 Å) [GaSe₄ tetrahedron, angles 100 to 114°]", "Se1": "2 Ga at 2.49 Å (111° apart), 1 Bi at 3.20 Å and 2 Sr at 3.38 and 3.88 Å", "Se2": "2 Bi at 2.86 Å (92° apart) and 3 Sr at 3.21 Å", "Se3": "1 Ga at 2.45 Å, 2 Bi at 3.01 Å and 3 Sr (2 at 3.34 and 1 at 3.66 Å)", "Se4": "1 Bi at 2.75 Å and 4 Sr at 3.12 Å", "Se5": "1 Ga at 2.36 Å and 4 Sr (2 at 3.11 and 2 at 3.19 Å)"}, "shortest_distances_of_other_pairs_Å": {"Bi–Ga": 3.74, "Sr–Ga": 3.88}, "lowest_mixture_of_other_formulas": [{"formula": "Sr4Bi6Se13", "space_group": "P2_1/m", "share_of_atoms": 0.426, "formation_energy_eV_per_atom": -1.122, "structure_is_from": "the Materials Project"}, {"formula": "SrGa2Se4", "space_group": "Fddd", "share_of_atoms": 0.389, "formation_energy_eV_per_atom": -1.235, "structure_is_from": "OQMD"}, {"formula": "SrSe", "space_group": "Fm-3m", "share_of_atoms": 0.185, "formation_energy_eV_per_atom": -2.388, "structure_is_from": "the Materials Project"}], "energy_above_that_mixture_meV_per_atom": 1}, "notes_on_the_results": {"notes": ["Through its 8 Se, Sr1 shares faces with 3 Sr, edges with 3 Sr, 3 Bi and 2 Ga, and corners with 4 Sr, 3 Bi and 2 Ga. Through its 8 Se, Sr2 shares faces with 3 Sr, edges with 3 Sr, 3 Bi and 2 Ga, and corners with 4 Sr, 3 Bi and 1 Ga. Through its 6 Se, Bi shares edges with 6 Sr, 2 Bi and 2 Ga, and corners with 6 Sr. Through its 4 Se, Ga shares edges with 4 Sr and 2 Bi, and corners with 3 Sr and 2 Ga (Ga–Se–Ga 111°).", "The formation energy is relative to fcc Sr (ferromagnetic in r²SCAN+rVV10, unlike the real metal; the moments lower that metal by about 8 meV per Sr atom), rhombohedral Bi, α-Ga and trigonal Se.", "No moments survive from a start with parallel spins.", "The band gap is indirect, from a point near k = (0.2, 1, 0) to Γ. The least direct gap lies at Γ. Here k is in the reciprocal axes of the conventional cell.", "Spin–orbit coupling narrows the gap in r²SCAN+rVV10 little, if at all. In our tests on such compounds of Pb, Bi or Po, that gap was typically 20 to 30% narrower than HSE06's, which may itself be too wide."], "on_the_method": {"known_error": "On compounds with a large volume per atom in our tests, it missed measured formation enthalpies by 0.06 eV per atom and volumes by 1.7% on average. Its competing phases and elements may have used any of our builds. Put on one zero, their energies agreed within 0.13 meV per atom in nine of ten, but about one magnetic run in fifty ended in another state."}}, "run_times": {"relaxation_and_ground_state": ["The learned potential PET-MAD, first guess at the structure, which DFT may not use (18 atoms): 24 s on 4 vCPUs (AMD EPYC).", "r²SCAN+rVV10 single point, 2 runs (18 atoms, 20 k-points): 18 s and 37 s (spin-polarised) on 4 vCPUs (AMD EPYC).", "r²SCAN+rVV10 single point (18 atoms, 80 k-points): 26 s on 16 vCPUs (AMD EPYC).", "r²SCAN+rVV10 relaxation (18 atoms, 20 k-points, 7 steps): 19 s on 16 vCPUs (AMD EPYC).", "r²SCAN+rVV10 single point with band energies (18 atoms, 20 k-points, bands at 48 k-points): 22 s on 16 vCPUs (AMD EPYC).", "r²SCAN+rVV10 single point with band energies (18 atoms, 20 k-points, bands at 10 k-points): 34 s on 4 vCPUs (AMD EPYC).", "r²SCAN+rVV10+SOC single point with band energies (18 atoms, 20 k-points, bands at 11 k-points): 30 s on 16 vCPUs (AMD EPYC).", "Together these used 33 vCPU-minutes."]}}